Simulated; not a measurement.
{"formula": "Dy(H2PO2)3", "space_group": "C2/m", "property": "effective masses", "method": {"name": "r²SCAN+rVV10 without spin–orbit coupling or phonons, as the bare bands' conductivity masses, averaged over each edge's carriers at 300 K", "program": "Our DFT code and BoltzTraP2 26.3.1"}, "notes": ["The layers lie in the bc plane.", "A carrier's mass is the harmonic mean over directions.", "The distance to the next band is the least at one k-point, among the states within 0.1 eV of the edge.", "Real 4f levels, which are left out, can lie within the gap, and then take the place of a band edge.", "Coordinates of k are in the reciprocal axes of the conventional cell.", "The remaining notes are on the crystal's structure and ground state.", "Dy is calculated as trivalent, with its 4f electrons held in the core, so their moment and levels are left out. Its PAW file is pslibrary's, regenerated with an added f projector that was set by agreement with VASP.", "The gap in r²SCAN+rVV10 is usually too narrow, but the 4f levels that are left out, above all Pr's and Tb's, can really lie inside a wide gap, and make the real one narrower still."], "caution": "Some of these results are doubtful; see the notes after them.", "structure": {"cell": {"a": 13.755, "b": 5.733, "c": 11.86, "beta": 121.88}, "sites": [["Dy", "2a", 0, 0, 0], ["Dy", "2c", 0, 0, 0.5], ["H", "4i", 0.2029, 0, 0.3887], ["H", "4i", 0.2829, 0, 0.2664], ["H", "4i", 0.3238, 0, 0.6464], ["H", "4i", 0.5152, 0, 0.7668], ["H", "8j", 0.2384, 0.1941, 0.8739], ["P", "4i", 0.1694, 0, 0.8566], ["P", "4i", 0.3093, 0, 0.3985], ["P", "4i", 0.4178, 0, 0.7779], ["O", "4i", 0.0657, 0, 0.7168], ["O", "4i", 0.1459, 0, 0.9679], ["O", "8j", 0.0847, 0.2762, 0.1562], ["O", "8j", 0.1287, 0.2755, 0.5353]], "relaxed_in": "r²SCAN+rVV10", "starting_structure": "a calculated one from the Materials Project"}, "values": {"electron_mass_mₑ": 1.6, "electron_masses_by_direction_mₑ": {"along b": 1.1, "at 4° from c": 1.3, "at 4° from the normal to the bc plane": 5.2}, "electron_mass_within_layers_mₑ": 1.2, "electron_density_of_states_mass_mₑ": 2.0, "effective_density_of_conduction_states_at_300_K_per_cm3": 7.3e+19, "conduction_bottom_at": "zone-boundary point k = (0, 0, 0.5)", "distance_to_the_next_conduction_band_eV": 0.09, "hole_mass_mₑ": 4.5, "hole_masses_by_direction_mₑ": {"at 3° from a": 2.5, "along b": 5.1, "at 3° from the normal to the ab plane": 16}, "hole_mass_within_layers_mₑ": 5.5, "hole_density_of_states_mass_mₑ": 4.5, "effective_density_of_valence_states_at_300_K_per_cm3": 2.4e+20, "valence_top_at": "zone-boundary point k = (1, 0, 0)", "distance_to_the_next_valence_band_eV": 0.07}, "ground_state": {"method": "r²SCAN+rVV10", "program": "our DFT code", "energy_above_hull_meV_per_atom": 75, "magnetic_order_without_4f_moments": "none"}, "notes_on_the_results": {"on_the_method": {"known_error": "We have no test on bands as narrow as its holes', whose masses depend strongly on the functional, and whose real carriers often hop as small polarons."}}, "run_times": {"this_property": ["Our DFT code, r²SCAN+rVV10 single point with band energies, 5 runs (32 atoms, 24 k-points): from 12 s (bands at 46 k-points) to 27 s (bands at 320 k-points) on 16 vCPUs (AMD EPYC), summing to 1.7 min.", "BoltzTraP2, band interpolation and Boltzmann transport (32 atoms, 6 bands, 542 irreducible k-points): 6 s on 4 vCPUs (Intel Xeon).", "Together these used 28 vCPU-minutes."]}}